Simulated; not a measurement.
{"defect": "a dangling bond on Si, backed by three Si (a centre of the Pb family)", "passivant": "F", "place": "0.8 Å into the Si₀.₇₅Ge₀.₂₅ from interface 2, strained Si₀.₇₅Ge₀.₂₅(110) under SiO₂", "stack": "SiO₂ on strained Si₀.₇₅Ge₀.₂₅(110)", "series": ["one dangling bond's passivants (at H124, a dangling bond on Si, backed by three Si (a centre of the Pb family)) in a stack of SiO₂ on strained Si₀.₇₅Ge₀.₂₅(110), by the passivant", "F on the dangling bonds in a stack of SiO₂ on strained Si₀.₇₅Ge₀.₂₅(110)", "F, at the dangling bond that H124 leaves in a stack of SiO₂ on Si(110), and in stacks of the same bonding, by the channel's share of Ge"], "model": "The clean cell has 231 atoms and is 10.9 × 11.5 Å in the plane. It repeats 19 Å of Si₀.₇₅Ge₀.₂₅ and 12 Å of amorphous SiO₂, with no vacuum. In the plane the Si₀.₇₅Ge₀.₂₅ has r²SCAN's lattice constant of Si (a = 5.444 Å). The alloy has its share of Ge in each plane, at random, but its atoms that bond to the film's anions are all Si, and so are those that bear H. Its band edges are those of a 16-atom cell, which in r²SCAN lay within 0.06 eV (about 10% of the gap) of the mean of six random 64-atom ones. The film is one small, fully bonded network of about 2.3 g/cm³, which stands in for the glass. The channel's atoms with one, two and three bonds to O number 10, 1 and 0 at interface 1, and 10, 0 and 0 at interface 2. The cell has the bonds of a model of SiO₂ on Si(110). That is one of 48 networks that were annealed by switching bonds under a model of springs, with six H atoms on chosen sorts of site. The learned potential PET-MAD relaxed the lowest, and r²SCAN chose among eight for a low energy, a clean gap, a small field in the channel and a usual density. The cell was aged until 47 anneals and pushes with PET-MAD proposed nothing that r²SCAN put 0.01 eV lower. r²SCAN then relaxed its atoms and its period. A real interface has many local structures, and this is only one.", "method": "Plane-wave PAW DFT in our DFT code, with waves that fade out about a cutoff of 510 eV and end at 561, the one k-point (¼, ¼, ¼) and 0.01 eV of Gaussian smearing. The meta-GGA r²SCAN and the screened hybrid HSE06 each relaxed all the atoms, at a fixed lattice. The learned potential PET-MAD, which knows no charge, relaxed 10 starts of the bare defect and 40 with the passivant, and proposed their forms. Rough neutral single points, and then the relaxed states' orbitals, suggested which charges could be stable with the Fermi level between about -1.6 and 2.5 eV on HSE06's scale below. No charge past ±4 was tried, nor past ±2 in a cell that differs from the clean one only by an O atom or an added H. r²SCAN relaxed the likeliest forms, and any that were built by rule, with the charge +1, 0 or −1 when bare and 0 with the passivant. In each charge that the passivated one held, it also relaxed any new form among the lowest two that another learned potential found from those forms and 32 or more distortions. For the passivated defect that search had two rounds, whose starts and forms are counted together, repeats included. The second had more and other distortions, and handed up to twice as many forms to r²SCAN. HSE06 relaxed the lowest of them, and further starts. Each charge's lowest state was then solved again with a free spin and a search for lower electronic states. A charge counts only if it stays at the defect, and its periodic images are removed by this study's own solution of Komsa and Pasquarello's model for layered dielectrics. The single points are only of the charges that HSE06 holds. So small a cell can't show a shallow level. A layer's band edges are calculated apart, in the same functional on a k-mesh, and lined up by the potential at its inner atoms. They are the bulk material's, and lack a thin layer's confinement, though a monolayer's are those of the lone sheet. A crystal's have r²SCAN's shift from spin–orbit coupling, which nothing else has, and a glass's lie in the tails of its bands. No energy has vibrations or temperature.", "known_errors": "Against 10 measured activation energies of H₂'s reaction with dangling bonds and of the H's loss, with zero-point terms, HSE06 was 0.35 eV off on average (16% of their size). That missed our marks, but beat predicting no change between like cases. The others' mean misses were: HISS 0.36 eV (17%), r²SCAN 0.39 eV (18%). At the Si and Ge of a channel, its barriers counted from H₂ in the gas were on average 0.33 eV too low (21%), and its energies to free an H atom 0.48 eV too high (18%). Some of the measured barriers count from H₂ dissolved in the oxide, which could move that first error by 0.1 eV (6%) either way. Those are all in Si, SiGe, SiC or SiO₂, and no other material's, passivant's or step's energy was checked. r²SCAN's anharmonic X–H stretches were on average 2.6% from 12 measured ones, some of them on free surfaces. That failed our check, as it did no better between like cases than predicting no change. Against 10 measured levels of dangling bonds at Si and SiC under SiO₂, HSE06 was 0.58 eV off on average (28% of the gap). That failed our check, as it did no better between like cases than predicting no change. On Si its +1/0 levels were on average 0.31 eV too low (28%), and its 0/−1 levels 0.13 eV too high (12%). On SiC those of a C adatom over a second-layer C, which may not be the measured centre, were 2.01 eV too high (62%). Against 46 measured levels of main-group defects in bulk crystals, placed in the middle of such stacks' channels, HSE06 gave a value for 43, and was 0.13 eV off on average (7% of the gap). That missed our marks, but beat predicting no change between like cases. Against 24 measured levels of transition metals placed likewise, HSE06 was 0.18 eV off on average (13% of the gap). That passed our check. Against 9 measured levels in insulators, which are less surely assigned, HSE06 gave a value for 7, and was 0.54 eV off on average (8% of the insulator's calculated gap), mostly too low. That missed our marks, but beat predicting no change between like cases. Against 36 measured valence offsets at insulators, HSE06 was 0.73 eV off on average (36% of their size), mostly too low. That missed our marks, but beat predicting no change between like cases. HSE06's isotropic hyperfine couplings were a median of 22% from 9 measured ones. That missed our marks, but beat predicting no change between like cases. A 4×4 k-mesh moved r²SCAN's formation energies of seven defects by up to 0.03 eV (about 1%) in a stack on Si that is 12 Å wide, and a Si vacancy's by 0.18 eV (about 5%) in one of 11 Å. The search for forms had one round unless the method says two, and it can miss a lower one, above all in a glass. After one round, a harder search put some charge over 0.1 eV lower in r²SCAN in 18 of 70 random defects, by 0.55 eV on average (19% of those formation energies) and up to 1.3. After two, a third round did so in 8 of 50 others, by 0.47 eV on average (23% of those formation energies) and up to 1.0. A state with fewer than two unpaired electrons had our DFT code's light search for lower electronic states, and its standard one lowered none of 180 such states. In 139 defects, VASP's r²SCAN levels on the same structures differed by 0.02 eV on average (0.8% of the first layer's HSE06 gap). In 73 cases drawn at random, a wider search from another seed found a passivated form over 0.1 eV lower in r²SCAN for 21, by up to 3.44 eV (74% of its binding energy). In 69 cases, VASP's r²SCAN binding energy on the same structures differed by 0.03 eV on average (0.5%).", "notes": ["The stack was built round an H atom at this site, so a larger passivant may have less room than one that was there as the insulator grew.", "In each charge the search preferred forms in which the passivant stays as a cap on that atom. One with other bonds can be lower.", "The lone interstitial: In HSE06's charge +1 it brings the new bonds Si57–F232 and Si65–F232. In HSE06's charge −1 it brings the new bond Si65–F232.", "Bare: At a level outside the gap of Si₀.₇₅Ge₀.₂₅, one of the two charges would in time give its carrier to those bands. It stays at the defect here, since this thin cell's gap is wider or its own atoms hold it.", "With the passivant: No other charge was run, as no form had an orbital at the defect that could take one in that range. This cell can't show a shallow level."], "conventions": "Edges, levels and orbitals count from each functional's own valence edge of Si₀.₇₅Ge₀.₂₅, where that layer comes nearest to the bare defect, though a lone interstitial inside that layer counts from the edge at its own place. A built-in field makes that edge vary with depth, which moves any energy that changes the charge. A binding energy is what it takes to remove the passivant, and a reaction energy is negative where passivation gives energy off. An energy at an edge or at mid-gap has the Fermi level there in Si₀.₇₅Ge₀.₂₅, and each defect in its lowest held charge. Atoms keep their numbers in the clean stack, added ones follow those, and z runs across the layers. Each near atom is at its periodic image nearest the defect, so a bond may cross the cell's edge. An IAO charge is an atom's charge in our DFT code's intrinsic atomic orbitals.", "band_edges_eV": {"HSE06": {"Si₀.₇₅Ge₀.₂₅": {"valence": 0.0, "conduction": 0.9}, "amorphous SiO₂": {"valence": -3.87, "conduction": 3.61}}, "HISS": {"Si₀.₇₅Ge₀.₂₅": {"valence": 0.0, "conduction": 1.16}, "amorphous SiO₂": {"valence": -4.39, "conduction": 4.16}}, "TASK": {"Si₀.₇₅Ge₀.₂₅": {"valence": 0.0, "conduction": 0.82}, "amorphous SiO₂": {"valence": -3.63, "conduction": 4.87}}, "r²SCAN": {"Si₀.₇₅Ge₀.₂₅": {"valence": 0.0, "conduction": 0.55}, "amorphous SiO₂": {"valence": -3.26, "conduction": 3.1}}, "G₀W₀ from HSE06, in the bulk crystal, on HSE06's scale, with no like correction to the defect's levels": {"known_error": "G₀W₀'s edges aren't shown to be better than the hybrids'. It has no vertex terms or vibrations, its gap of Si is 1.41 eV, or 26% over the 1.12 measured at room temperature, and a start from r²SCAN made seven crystals' gaps 6 to 15% narrower.", "Si₀.₇₅Ge₀.₂₅": {"valence": -0.55, "conduction": 0.61}}}, "binding_energy_eV": {"against a free F atom": {"with both in charge 0": {"HSE06": 5.34, "HISS": 5.46, "r²SCAN": 5.51}, "at the valence edge": {"HSE06": 5.34, "HISS": 5.45, "r²SCAN": 5.51}, "at mid-gap": {"HSE06": 5.34, "HISS": 5.46, "r²SCAN": 5.51}, "at the conduction edge": {"HSE06": 5.3, "HISS": 5.46, "r²SCAN": 5.51}}, "against interstitial F, as found at one place 9.5 Å into the Si₀.₇₅Ge₀.₂₅": {"at the valence edge, where HSE06 gives that the charge +1": {"HSE06": 2.43, "r²SCAN": 2.6}, "at mid-gap, where HSE06 gives that the charge +1": {"HSE06": 2.88, "r²SCAN": 2.87}, "at the conduction edge, where HSE06 gives that the charge −1": {"HSE06": 2.58, "r²SCAN": 2.67}}}, "reaction_energy_at_mid-gap_eV": {"exchanging atoms with F₂ molecules": {"HSE06": -4.57, "HISS": -4.82, "r²SCAN": -4.66}, "from HF, giving off 1/2 H₂": {"HSE06": -1.66, "HISS": -1.78, "r²SCAN": -1.84}}, "effect on the gap of Si₀.₇₅Ge₀.₂₅": {"bare, it has a deep level in the gap; with the passivant, it is neutral across the gap": ["HSE06", "HISS"], "bare, it is neutral across the gap; with the passivant, it is neutral across the gap": ["r²SCAN"]}, "lowest_held_charges_as_the_Fermi_level_rises_through_that_gap": {"bare": {"HSE06": ["0", "−1"], "HISS": ["+1", "0"], "TASK": ["0", "−1"], "r²SCAN": ["0"]}, "passivated": {"HSE06": ["0"], "HISS": ["0"], "r²SCAN": ["0"]}}, "charge_transition_levels_eV": {"bare": {"+1/0": {"HSE06": -0.04, "HISS": 0.02, "TASK": -0.26, "r²SCAN": -0.23}, "0/−1": {"HSE06": 0.85, "HISS": 1.17, "TASK": 0.77, "r²SCAN": 0.62}}, "passivated": "No deep level was found."}, "agreement_of_the_functionals": {"spread_of_the_binding_energy_at_mid-gap": "0.17 eV, or 3% of HSE06's binding energy", "all_give_the_reaction_with_the_elements_one_sign": true, "all_give_one_effect_on_the_gap": false}, "bare_at_mid-gap_in_HSE06": [{"charge": "0", "net_spin_moment_mu_B": 1, "atoms": [{"atom": "Si8", "bonds_angstrom": {"Si19": 2.323, "Si4": 2.329, "Si9": 2.335}, "bond_angles_degrees": [109.1, 110.1, 116.6], "iao_charge": -0.09, "iao_charge_in_the_clean_stack": 0.01}], "largest_move_of_a_host_atom_angstrom": {"within 5 Å": 0.05, "beyond": 0.05}, "hirshfeld_spins": {"Si8": 0.55}, "hyperfine_couplings_MHz": [{"atom": "Si8", "isotope": "Si-29", "isotropic": -291.6, "principal_values": [-430.7, -222.7, -221.3]}, {"atom": "Si13", "isotope": "Si-29", "isotropic": -31.0, "principal_values": [-39.4, -27.5, -26.1]}, {"atom": "Ge17", "isotope": "Ge-73", "isotropic": -17.1, "principal_values": [-21.1, -15.4, -14.9]}, {"atom": "Si19", "isotope": "Si-29", "isotropic": 11.1, "principal_values": [9.9, 10.3, 13.0]}], "localised_orbitals": [{"eV": -0.23, "spin": "up", "filling": 1.0, "share_on_the_near_atoms": 0.58, "largest_shares": {"Si8": 0.28, "Ge35": 0.04}}, {"eV": 1.17, "spin": "down", "filling": 0.0, "share_on_the_near_atoms": 0.67, "largest_shares": {"Si8": 0.34}}], "included_correction_for_periodic_images_eV": 0.0}], "passivated_in_HSE06": [{"charge": "0", "net_spin_moment_mu_B": 0, "atoms": [{"atom": "F232", "bonds_angstrom": {"Si8": 1.603}, "iao_charge": -0.53}, {"atom": "Si8", "bonds_angstrom": {"F232": 1.603, "Si4": 2.337, "Si9": 2.35, "Si19": 2.357}, "bond_angles_degrees": [104.0, 108.4, 108.5, 108.6, 109.3, 117.6], "iao_charge": 0.54, "iao_charge_in_the_clean_stack": 0.01}], "new_bonds_angstrom": {"Si8–F232": 1.6}, "largest_move_of_a_host_atom_angstrom": {"within 5 Å": 0.1, "beyond": 0.09}, "included_correction_for_periodic_images_eV": 0.0, "near_atoms_angstrom": {"F232": [0.49, 0.04, -0.63], "Si8": [-0.49, -0.04, 0.63], "Si4": [-1.69, 1.97, 0.53], "Si9": [-1.71, -2.04, 0.53], "Si19": [0.83, -0.02, 2.59], "O192": [-1.93, -0.16, -2.23], "O200": [2.51, -1.81, -0.55], "O219": [2.56, 1.75, -0.62], "O216": [-2.37, 2.11, -0.97], "O169": [0.83, -1.96, -2.58], "O184": [-2.57, -2.26, -0.86], "O196": [0.76, 2.31, -2.58], "Si144": [1.74, -2.82, -1.55], "Si135": [1.79, 2.88, -1.48], "Si152": [-2.48, 1.36, -2.4], "O173": [0.95, 3.82, -0.46], "Si6": [3.49, 1.86, 0.74], "Si13": [-3.17, 1.93, 2.41], "Ge17": [-3.14, -1.97, 2.46]}}], "higher_forms_with_the_passivant": {"charge 0": {"r²SCAN": [{"eV_higher": 1.28, "net_spin_moment_mu_B": 0, "new_bonds_angstrom": {"Si6–Si135": 2.36, "Si8–F232": 1.62, "Si11–O219": 1.62}, "broken_bonds_angstrom": {"Si6–Si11": 3.07, "Si135–O219": 3.3}}]}}, "run_times": ["r²SCAN relaxation in our DFT code, 31 runs (230 to 232 atoms): 51 to 636 s each on 16 vCPUs (AMD EPYC, Intel Xeon).", "search of the defect's forms with the learned potential PET-MAD, 5 runs (230 to 232 atoms): 148 to 374 s each on 16 vCPUs (AMD EPYC, Intel Xeon).", "r²SCAN single point with a search for lower states in our DFT code, 10 runs (230 to 232 atoms): 136 to 270 s each on 16 vCPUs (AMD EPYC, Intel Xeon, Intel Xeon Platinum 8488C).", "r²SCAN rough single points on the proposed forms in our DFT code, 11 runs (230 to 232 atoms): 56 to 318 s each on 16 vCPUs (AMD EPYC, AMD EPYC 9755, Intel Xeon).", "HSE06 relaxation in our DFT code, 6 runs (231 to 232 atoms): 279 to 1,195 s each on 16 vCPUs (AMD EPYC, Intel Xeon).", "HSE06 single point with a search for lower states in our DFT code, 4 runs (230 to 231 atoms): 31 to 38 s each on one H200.", "HSE06 relaxation in our DFT code, 3 runs (230 atoms): 19 to 24 s each on one H200.", "HISS single point with a search for lower states in our DFT code, 4 runs (230 to 231 atoms): 48 to 65 s each on one H200.", "TASK single point with a search for lower states in our DFT code, 4 runs (230 to 231 atoms): 124 to 310 s each on 16 vCPUs (AMD EPYC, Intel Xeon).", "relaxations with a learned potential, and not DFT, 8 runs (231 to 232 atoms): 5 to 12 s each on one shared H100.", "HSE06 single point with a search for lower states in our DFT code, 4 runs (231 to 232 atoms): 955 to 1,806 s each on 32 vCPUs (Intel Xeon).", "HISS single point with a search for lower states in our DFT code (231 atoms): 1,228 s on 32 vCPUs (Intel Xeon)."]}